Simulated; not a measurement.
{"formula": "K2Na3InO4", "space_group": "Pnnm", "property": "orbital make-up of the electronic states", "method": {"name": "r²SCAN, with Löwdin's projections of the states", "program": "our DFT code", "known_error": "In our tests on 61 crystals, our DFT code and VASP agreed within 0.05 eV on a centre and 1 point on a share nine times in ten, but another choice of orbitals often changes a share by 10 to 60% of itself, and typically moves a centre by 0.1 eV, or by 0.3 for an early metal's d and 0.7 for a metal's p."}, "notes": ["Our DFT code projects the states on free atoms' orbitals, made orthogonal by Löwdin's method, and our own script averages over energy, so counts and shares are approximate.", "A shell's centre is the mean energy of the middle 80% of its filled states, over all its element's atoms, and its marks are the means around their 10% and 90% points. Its count includes its share of the bonds, so a formally empty shell has one too.", "What a shell has below the lowest energy that is counted, as in the 2s bands of N, O and F, is left out, so its count can be short.", "Energies are from the valence-band top, and states are counted down to −12 eV, or −17 for K 3p and In 5s. A shell may have gaps between its marks, so its centre is a mean and needn't be a level. Weight in a distant band can pull a mark far out, and the centre too.", "The shares of the highest filled and the lowest empty state are means over any states that are degenerate with them. Those within 0.3 eV can differ, since a flatter band nearby can outweigh that state.", "These states are calculated without spin–orbit coupling, which would split In 5p.", "The remaining notes are on the crystal's structure and ground state.", "The gap in r²SCAN is typically 20 to 30% too narrow, by our tests."], "caution": "Some of these results are doubtful; see the notes after them.", "values": {"filled_shells": {"K 3p": {"electrons_per_atom": 6.0, "centre_eV": -12.7, "lower_mark_eV": -13.2, "upper_mark_eV": -12.1}, "In 5s": {"electrons_per_atom": 0.8, "centre_eV": -5.25, "lower_mark_eV": -16.4, "upper_mark_eV": -3.6}, "In 5p": {"electrons_per_atom": 0.9, "centre_eV": -1.64, "lower_mark_eV": -2.0, "upper_mark_eV": -1.3}, "O 2p": {"electrons_per_atom": 5.2, "centre_eV": -0.73, "lower_mark_eV": -2.2, "upper_mark_eV": -0.2}}, "shares_within_0.3_eV_of_the_valence_band_top_percent": {"O 2p": 96, "the rest": 4}, "shares_within_0.3_eV_of_the_conduction_band_bottom_percent": {"O 2p": 11, "In 5s": 7, "the rest": 81}, "shares_of_the_highest_filled_state_percent": {"O 2p": 96, "the rest": 4}, "shares_of_the_lowest_empty_state_percent": {"O 2p": 7, "In 5s": 7, "the rest": 86}}, "structure": {"cell": {"a": 9.212, "b": 9.504, "c": 7.533}, "sites": [["K", "4e", 0, 0, 0.2438], ["K", "4g", 0.2667, 0.2637, 0], ["Na", "4g", 0.2629, 0.925, 0], ["Na", "8h", 0.0175, 0.3495, 0.2487], ["In", "4g", 0.2274, 0.6284, 0], ["O", "4g", 0.0578, 0.778, 0], ["O", "4g", 0.4314, 0.7234, 0], ["O", "8h", 0.1994, 0.5164, 0.2327]], "relaxed_in": "r²SCAN", "starting_structure": "a measured one from the Crystallography Open Database"}, "ground_state": {"method": "r²SCAN", "program": "our DFT code", "energy_above_hull_meV_per_atom": 0, "magnetic_order": "none"}, "notes_on_the_results": {"notes": ["The highest energy at which K 3p holds most of the states is −12.18 eV, with no empty range between that and the next filled states.", "The rest of the states lies in shells that aren't named, such as most elements' outer s, or in no orbital, as between the atoms. At the conduction-band bottom it is so large that the named shells are a poor description. Most metals' empty p shells aren't projected on, so their neighbours' counts and shares take in part of that weight."]}, "run_times": {"this_property": ["Our DFT code, r²SCAN single point with density of states (40 atoms, 36 k-points, 288-point k-mesh for the density of states): 90 s on 16 vCPUs (AMD EPYC)."]}}